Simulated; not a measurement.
{"formula": "Mn2Fe7", "space_group": "P-3m1", "property": "electric field gradients and quadrupole couplings", "method": {"name": "r²SCAN", "program": "dft", "known_error": "In our tests on 74 crystals, none a known magnet or with a U, 83 quadrupole couplings lay typically 10% from the measured ones, but small ones can be far off, and in four salts with nearly degenerate d orbitals Fe's Mössbauer splittings were mostly 1.6 to 3 times too large."}, "notes": ["The gradients are for atoms at rest. Vzz is the tensor's principal value of largest size. A coupling is the size of eQVzz/h, for the isotope's tabulated quadrupole moment Q (Stone, IAEA, INDC(NDS)-0833, 2021). A site's number counts its element's sites in the structure's order.", "The gradients are those of the magnetic state, whose order, uneven filling of the orbitals or slight distortion can give a site a gradient or an asymmetry that the structure's symmetry forbids. Where it makes a site's atoms differ, the largest is given. An NQR line leaves out the hyperfine field of that order, which would split it.", "The remaining notes are on the crystal's structure and ground state.", "r²SCAN puts the magnetic metals Cr, Fe and Co too low in energy beside many of their compounds, so one that has been made can seem unstable, most of all where that element is among its competing phases.", "r²SCAN can give a metal moments that are too large, or that the real one lacks, and can choose the wrong order."], "caution": "Some of these results are doubtful; see the notes after them.", "values": {"sites": {"Mn": {"Vzz_1e21_V_per_m2": -0.47, "asymmetry": 0.0, "Vzz_axis": "along c (towards a neighbouring Fe)", "isotope": "55Mn", "quadrupole_coupling_size_MHz": 3.79, "highest_NQR_line_MHz": 1.14}, "Fe1": {"Vzz_1e21_V_per_m2": 0.89, "asymmetry": 0.0}, "Fe2": {"Vzz_1e21_V_per_m2": -0.69, "asymmetry": 0.0}, "Fe3": {"Vzz_1e21_V_per_m2": -0.13, "asymmetry": 0.0}, "Fe4": {"Vzz_1e21_V_per_m2": -0.21, "asymmetry": 0.0}}}, "structure": {"cell": {"a": 4.139, "c": 7.588}, "sites": [["Mn", "2d", "1/3", "2/3", 0.2283], ["Fe", "1a", 0, 0, 0], ["Fe", "2c", 0, 0, 0.3386], ["Fe", "2d", "1/3", "2/3", 0.5652], ["Fe", "2d", "1/3", "2/3", 0.8929]], "relaxed_in": "r²SCAN", "starting_structure": "a calculated one from the Open Quantum Materials Database"}, "ground_state": {"method": "r²SCAN", "program": "dft", "energy_above_hull_meV_per_atom": 104, "magnetic_order": "ferromagnetic"}, "notes_on_the_results": {"notes": ["By Löwdin's projections, Mn's d orbitals hold 5.76 electrons, and dxy + dx²−y² − (dxz + dyz)/2 − dz² is −0.02, with z along the axis of Vzz. These counts move charge from anions to cations, so they compare only between sites with like neighbours, and to about 0.03 electron. A positive imbalance makes Vzz more positive, but uneven p orbitals, which aren't counted, often outweigh it.", "At Fe1, Fe2, Fe3 and Fe4, a coarser mesh of k-points may change the gradient by up to a quarter, or by 0.04 × 10²¹ V/m² where it is small."]}, "run_times": {"this_property": ["r²SCAN single point with electric field gradients, 2 runs (9 atoms, spin-polarised): 54 s (1,944 k-points) and 1.7 min (4,400 k-points) on 16 vCPUs (AMD EPYC).", "r²SCAN single point (9 atoms, 972 k-points, spin-polarised): 42 s on 16 vCPUs (AMD EPYC).", "Together these used 53 vCPU-minutes."]}}